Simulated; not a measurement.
{"formula": "CsTlZrCl6", "space_group": "P-31c", "property": "electric field gradients and quadrupole couplings", "method": {"name": "r²SCAN+rVV10", "program": "dft", "known_error": "In our tests on 74 crystals, 83 quadrupole couplings of various elements lay typically 10% from the measured ones, and within 25% four times in five, though small ones can be far off."}, "notes": ["The gradients are for atoms at rest. Vzz is the tensor's principal value of largest size. A coupling is the size of eQVzz/h, for the isotope's tabulated quadrupole moment Q (Stone, IAEA, INDC(NDS)-0833, 2021).", "Spin–orbit coupling is left out, which can move the gradients at and beside Tl. In our tests it moved some heavy elements' by next to nothing, and Bi's in Bi₂Se₃ by over half.", "We haven't compared a gradient at Tl with measurement, so the known error doesn't cover it.", "The remaining notes are on the crystal's structure and ground state.", "The gap of a halide in r²SCAN+rVV10 is typically 25 to 35% too narrow, by our tests."], "values": {"sites": {"Cs": {"Vzz_1e21_V_per_m2": 4.52, "asymmetry": 0.0, "isotope": "133Cs", "quadrupole_coupling_size_MHz": 0.375, "highest_NQR_line_MHz": 0.08}, "Tl": {"Vzz_1e21_V_per_m2": 6.18, "asymmetry": 0.0}, "Zr": {"Vzz_1e21_V_per_m2": 0.176, "asymmetry": 0.0, "isotope": "91Zr", "quadrupole_coupling_size_MHz": 0.749, "highest_NQR_line_MHz": 0.225}, "Cl": {"Vzz_1e21_V_per_m2": 5.33, "asymmetry": 0.34, "Vzz_axis": "towards a neighbouring Zr", "isotope": "35Cl", "quadrupole_coupling_size_MHz": 10.5, "highest_NQR_line_MHz": 5.36}}}, "structure": {"cell": {"a": 7.767, "c": 12.151}, "sites": [["Cs", "2b", 0, 0, 0], ["Tl", "2c", "1/3", "2/3", 0.25], ["Zr", "2d", "2/3", "1/3", 0.25], ["Cl", "12i", 0.0663, 0.4134, 0.6323]], "relaxed_in": "r²SCAN+rVV10", "starting_structure": "a calculated one from the Alexandria database"}, "ground_state": {"method": "r²SCAN+rVV10", "program": "dft", "energy_above_hull_meV_per_atom": 86, "magnetic_order": "none"}, "notes_on_the_results": {"notes": ["By Löwdin's projections, Cl's p orbital along the axis of Vzz holds 1.74 electrons, and the two across it 1.84 each on average. These counts move charge from anions to cations, so they compare only between sites with like neighbours, and to about 0.03 electron. In our tests an imbalance of under 0.2 electron followed the gradient poorly."]}, "run_times": {"this_property": ["r²SCAN+rVV10 single point with electric field gradients (18 atoms, 75 k-points): 12 s on 16 vCPUs (Intel Xeon).", "r²SCAN+rVV10 single point (18 atoms, 75 k-points): 12 s on 16 vCPUs (Intel Xeon).", "Together these used 6.4 vCPU-minutes."]}}